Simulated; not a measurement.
{"formula": "HfV2Se6", "space_group": "C2/m", "property": "magnetic ground state among collinear orders", "method": {"name": "r²SCAN+rVV10", "program": "dft", "known_error": "On metals of V to Ni other than oxides and halides in our tests, it told rightly whether a magnet has a net moment or is an antiferromagnet in 82 of 96, made strong magnets' net moments 14% too large on average, and gave moments to 13 of 22 that have no magnetic order. Its competing phases and elements may have used any of our builds. Put on one zero, their energies agreed within 0.13 meV per atom in nine of ten, but about one magnetic run in fifty ended in another state."}, "notes": ["The moments are spins alone, and a site's is that within a sphere whose radius is about 0.4 of its atom's shortest bond.", "A label such as Se1 counts that element's sites, in the structure's order.", "The values with spin–orbit coupling rest on a further run, with no atom moved and the spins started along c. All the others leave it out.", "The polarisation is averaged over about 0.1 eV.", "Moments that are too large can reverse the polarisation's sign, as they do in iron.", "In our tests, without rVV10, r²SCAN made most magnetic metals' net moments too large, a few by over half. A weak moment can be several times too large, and even a large one may not be real.", "Without a U, r²SCAN+rVV10 can turn an insulating sulfide or selenide with moments into a metal, as r²SCAN did GaV₄S₈ in our tests, though most such metals had no gap in HSE06 either."], "caution": "Some of these results are doubtful; see the notes after them.", "values": {"magnetic_order": "ferromagnetic", "kind_of_order_is_decided_in_this_method": false, "net_moment_μB_per_formula_unit": 2.21, "magnetisation_T": 0.13, "site_moments_μB": {"V": 1.28, "Se1": -0.11, "Se2": -0.13, "Se3": -0.07}, "spin_polarisation_at_fermi_level_percent": 66, "with_spin_orbit": {"sizes_of_spin_moments_μB": {"V": 1.29}, "net_spin_moment_μB_per_formula_unit": 2.31}, "without_it_on_the_same_k_points": {"sizes_of_spin_moments_μB": {"V": 1.29}, "net_spin_moment_μB_per_formula_unit": 2.28}, "list_of_orders": [{"order": "parallel spins", "energy_meV_per_magnetic_atom": 0}, {"order": "spins opposed in none of the V–V pairs at 3.29 Å, none at 6.37 Å and all at 6.64 Å", "energy_meV_per_magnetic_atom": 1.9}, {"order": "spins opposed in none of the V–V pairs at 3.29 Å, all at 6.37 Å and none at 6.64 Å", "energy_meV_per_magnetic_atom": 30}, {"order": "spins opposed in none of the V–V pairs at 3.29 Å, all at 6.37 Å and all at 6.64 Å", "energy_meV_per_magnetic_atom": 34}, {"order": "spins opposed in all of the V–V pairs at 3.29 Å, none at 6.37 Å and all at 6.64 Å", "energy_meV_per_magnetic_atom": 123}]}, "structure": {"cell": {"a": 16.188, "b": 3.511, "c": 7.558, "beta": 108.64}, "sites": [["Hf", "2a", 0, 0, 0], ["V", "4i", 0.3246, 0, 0.6554], ["Se", "4i", 0.1726, 0, 0.1024], ["Se", "4i", 0.1662, 0, 0.5768], ["Se", "4i", 0.4947, 0, 0.7394]], "relaxed_in": "r²SCAN+rVV10", "starting_structure": "a calculated one from the Alexandria database"}, "ground_state": {"method": "r²SCAN+rVV10", "program": "dft", "energy_above_hull_meV_per_atom": 50}, "notes_on_the_results": {"notes": ["By their coarse meshes of k-points, the list's energies can be several meV off.", "The magnetic order is undecided, since the lowest states are too close to rank with confidence. One of them has opposed spins and no net moment, and the values are for another.", "This is the lowest state found from 19 collinear starts. The list's distances and energies, per V, are from rougher runs with fewer k-points, on the structure relaxed from parallel spins. With the two compared states relaxed and with the full k-points, the best other state lies 1.4 meV per V higher. The list leaves out further states, from +57 up."]}}